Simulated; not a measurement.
{"formula": "Sc2Pd2BiSb", "space_group": "Pm", "property": "effective masses", "method": {"name": "r²SCAN without spin–orbit coupling or phonons, as the bare bands' conductivity masses, averaged over each edge's carriers at 300 K", "program": "The DFT code and BoltzTraP2 26.3.1", "known_error": "In our tests against HSE06 with spin–orbit coupling, r²SCAN's mean masses were 8% off for the electrons of 12 semiconductors and 13% off for the holes of nine, which were mostly too light."}, "notes": ["A carrier's mass is the harmonic mean over directions.", "The distance to the next band is the least at one k-point, among the states within 0.1 eV of the edge.", "Spin–orbit coupling on its heavy atoms can change the masses markedly.", "Coordinates of k are in the reciprocal axes of the conventional cell.", "The remaining notes are on the crystal's structure and ground state.", "The ground state's band edges weren't searched for again with spin–orbit coupling, so its gap with that may be too wide. The ground state's two gaps alone don't show whether spin–orbit coupling has inverted the bands.", "Without spin–orbit coupling, the gap in r²SCAN of a compound of Pb, Bi or Po can be far wider than the real one, as it is in PbTe and Bi₂Te₃."], "caution": "Some of these results are doubtful; see the notes after them.", "structure": {"cell": {"a": 11.093, "b": 4.527, "c": 11.1, "beta": 109.48}, "sites": [["Sc", "1a", 0, 0, 0], ["Sc", "1a", 0.2469, 0, 0.751], ["Sc", "1a", 0.4964, 0, 0.4941], ["Sc", "1a", 0.7498, 0, 0.2487], ["Sc", "1b", 0.1231, 0.5, 0.3705], ["Sc", "1b", 0.3723, 0.5, 0.1233], ["Sc", "1b", 0.626, 0.5, 0.8759], ["Sc", "1b", 0.8717, 0.5, 0.6233], ["Pd", "1a", 0.2441, 0, 0.9992], ["Pd", "1a", 0.4985, 0, 0.7486], ["Pd", "1a", 0.7424, 0, 0.4928], ["Pd", "1a", 0.9993, 0, 0.2441], ["Pd", "1b", 0.1223, 0.5, 0.6289], ["Pd", "1b", 0.3721, 0.5, 0.3668], ["Pd", "1b", 0.6293, 0.5, 0.1289], ["Pd", "1b", 0.8788, 0.5, 0.879], ["Bi", "1a", 0.4985, 0, 0.9997], ["Bi", "1a", 0.7491, 0, 0.7482], ["Bi", "1a", 0.9977, 0, 0.4976], ["Bi", "1b", 0.3723, 0.5, 0.6217], ["Sb", "1a", 0.2481, 0, 0.2478], ["Sb", "1b", 0.1237, 0.5, 0.8748], ["Sb", "1b", 0.6223, 0.5, 0.3727], ["Sb", "1b", 0.8745, 0.5, 0.1242]], "relaxed_in": "r²SCAN", "starting_structure": "a calculated one from the Open Quantum Materials Database"}, "values": {"electron_mass_mₑ": 0.72, "electron_masses_by_direction_mₑ": {"at 10° from [10−1]": 0.74, "across that direction": 0.7}, "electron_density_of_states_mass_mₑ": 2.7, "effective_density_of_conduction_states_at_300_K_per_cm3": 1.1e+20, "conduction_bottom_at": "zone-boundary point k = (0, 0.5, 0)", "distance_to_the_next_conduction_band_eV": 0.0, "hole_mass_mₑ": 0.35, "hole_masses_by_direction_mₑ": {"along b": 0.33, "at 14° from the normal to the bc plane": 0.34, "at 14° from c": 0.37}, "hole_density_of_states_mass_mₑ": 0.94, "effective_density_of_valence_states_at_300_K_per_cm3": 2.3e+19, "valence_top_at": "Γ", "distance_to_the_next_valence_band_eV": 0.0}, "ground_state": {"method": "r²SCAN", "program": "dft", "energy_above_hull_meV_per_atom": 1, "magnetic_order": "none"}, "notes_on_the_results": {"notes": ["The conduction band comes within 0.02 eV of its bottom at Γ too.", "Two bands meet at the conduction bottom, to within 5 meV.", "Two bands meet at the valence top, to within 5 meV.", "Spin–orbit coupling may invert these bands, which would make these masses false."]}, "run_times": {"this_property": ["r²SCAN single point with band energies, 7 runs (24 atoms, 48 k-points): from 23 s (bands at 1 k-point) to 3.5 min (bands at 264 k-points) on 16 vCPUs (AMD EPYC), summing to 15 min.", "BoltzTraP2, band interpolation and Boltzmann transport (24 atoms, 7 bands, 757 irreducible k-points): 16 s on 4 vCPUs (AMD EPYC).", "Together these used 3.9 vCPU-hours."]}}